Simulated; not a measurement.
{"formula": "CeYO2Te", "space_group": "I4mm", "property": "electric field gradients and quadrupole couplings", "method": {"name": "r²SCAN", "program": "dft", "known_error": "In our tests on 74 crystals, none a known magnet or with a U, 83 quadrupole couplings lay typically 10% from the measured ones, but small ones can be far off, and in four salts with nearly degenerate d orbitals Fe's Mössbauer splittings were mostly 1.6 to 3 times too large."}, "notes": ["The gradients are for atoms at rest. Vzz is the tensor's principal value of largest size. A coupling is the size of eQVzz/h, for the isotope's tabulated quadrupole moment Q (Stone, IAEA, INDC(NDS)-0833, 2021).", "Spin–orbit coupling is left out, which can move the gradients at and beside Ce and Te. In our tests it moved some heavy elements' by next to nothing, and Bi's in Bi₂Se₃ by over half.", "The remaining notes are on the crystal's structure and ground state.", "r²SCAN leaves the 4f electron of trivalent Ce at the Fermi level, which can make an insulator a metal. A partly filled 4f shell has several states in r²SCAN, and a calculation can end in one that is up to 0.1 eV per atom above the lowest.", "Beside the open 4f shell of trivalent Ce, Eu or Yb, the gap in r²SCAN usually opens at the 4f levels, and was 4 to 8 times too narrow in our tests on five oxides.", "r²SCAN can choose the wrong magnetic order, or give one to a crystal that really has none."], "caution": "The crystal's structure or ground state is in some doubt; see the notes after the results.", "structure": {"cell": {"a": 3.999, "c": 12.736}, "sites": [["Ce", "2a", 0, 0, 0], ["Y", "2a", 0, 0, 0.3217], ["O", "4b", 0, 0.5, 0.4039], ["Te", "2a", 0, 0, 0.6622]], "relaxed_in": "r²SCAN", "starting_structure": "a calculated one from the Alexandria database"}, "values": {"sites": {"Ce": {"Vzz_1e21_V_per_m2": null}, "Y": {"Vzz_1e21_V_per_m2": 8.94, "asymmetry": 0.04}, "O": {"Vzz_1e21_V_per_m2": -1.12, "asymmetry": 0.07, "Vzz_axis": "at right angles to c", "isotope": "17O", "quadrupole_coupling_size_MHz": 0.693, "highest_NQR_line_MHz": 0.208}, "Te": {"Vzz_1e21_V_per_m2": -1.83, "asymmetry": 0.15}}}, "ground_state": {"method": "r²SCAN", "program": "dft", "energy_above_hull_meV_per_atom": 13, "magnetic_order": "ferromagnetic", "kind_of_order_is_decided_in_this_method": false}, "notes_on_the_results": {"notes": ["In 10²¹ V/m², Vzz comes out as +3.6 (asymmetry 0.36) at Ce. That isn't given as a value, since the f shell may be partly filled, and this calculation can't be relied on for which of its orbitals are filled.", "Among the atoms of O, Vzz lies along 2 different directions.", "By Löwdin's projections, O's p orbital along the axis of Vzz holds 1.64 electrons, and the two across it 1.65 each on average. These counts move charge from anions to cations, so they compare only between sites with like neighbours, and to about 0.03 electron. In our tests an imbalance of under 0.2 electron followed the gradient poorly.", "The gradients are those of the magnetic state, whose order, uneven filling of the orbitals or slight distortion can give a site a gradient or an asymmetry that the structure's symmetry forbids. Where it makes a site's atoms differ, the largest is given. Vzz runs from −1.12 to −0.92 at O. An NQR line leaves out the hyperfine field of that order, which would split it.", "The remaining notes are on the crystal's structure and ground state.", "The magnetic order is undecided, since an order that lay near or below parallel spins in rougher runs has no final run on this structure.", "A distortion to a lower symmetry strains the crystal by up to 0.2% and shifts atoms by up to 0.03 Å, which is averaged out in the structure that is given."]}, "run_times": {"this_property": ["r²SCAN single point with electric field gradients (10 atoms, 200 k-points, spin-polarised): 3.0 min on 16 vCPUs (Intel Xeon).", "r²SCAN single point (10 atoms, 200 k-points, spin-polarised): 94 s on 16 vCPUs (Intel Xeon).", "Together these used 74 vCPU-minutes."]}}